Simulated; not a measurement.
{"formula": "Ca2Cu15Ga2", "space_group": "R-3m", "property": "optical response and colour of a metal", "method": {"name": "r²SCAN", "program": "dft", "known_error": "In our tests on 21 metals, its reflectance near 633 nm missed the measured one by 4 percentage points in the median, but by 19 to 28 in copper, TiN and AuAl₂, and in an earlier test by 38 in VN."}, "notes": ["The spectrum is that of independent particles, without local fields or spin–orbit coupling. The free electrons' damping isn't calculated, but taken as 0.1 eV. The transitions between bands are smeared by 0.1 eV, and their lifetimes, which would smooth peaks and dips, are left out.", "A reflectance is a flat surface's at normal incidence, and the colour is that of its mirror reflection in daylight. They and ε are means over polarisations. The film is free-standing and has that mean ε, and the sunlight is AM1.5G. The sphere is far smaller than the wavelength, and a value for a range is a mean over photon energy.", "r²SCAN puts the filled d bands of Cu too high, so any transitions from them begin too low, in a true metal by some tenths of an eV.", "The lowest plasmon is taken as the first energy at which ε₁ rises through zero with an ε₂ under 2, or under 5 if that zero is sharp. The strongest peak of energy loss can lie far higher. Over 8 eV ε₁ often grazes zero, so the plasmon can be many eV wide, and another zero could have counted. Its energy hasn't been tested against measurement."], "structure": {"cell": {"a": 8.55, "c": 12.468}, "sites": [["Ca", "6c", 0, 0, 0.3481], ["Cu", "9d", 0.5, 0, 0.5], ["Cu", "18f", 0.2987, 0, 0], ["Cu", "18h", 0.1652, 0.8348, 0.1785], ["Ga", "6c", 0, 0, 0.1019]], "relaxed_in": "r²SCAN", "starting_structure": "a calculated one from the Alexandria database"}, "values": {"unscreened_plasma_energy_of_free_electrons_eV": 5.04, "polarisation_of_plasmon_and_onset": "none, as they are those of the mean ε", "lowest_plasmon_eV": 11.71, "interband_onset_eV": null, "reflectance_percent": {"450 nm": 63, "550 nm": 68, "633 nm": 72, "650 nm": 74}, "permittivity_at_633_nm": {"ε1": -13, "ε2": 12}, "interband_ε2": {"0.5 eV": 165, "0.75 eV": 73, "1 eV": 42, "1.25 eV": 26, "1.5 eV": 15, "2 eV": 11, "3 eV": 7.6, "5 eV": 4.8}, "plasmonic_quality_−ε1/ε2_at_633_nm": 1.1, "colour_CIELAB": {"L*": 86, "a*": 1, "b*": 4, "C*": 4}, "sunlight_absorbed_by_an_opaque_piece_percent": 23, "daylight_through_a_10_nm_film_percent": 31, "width_of_hyperbolic_range_eV": 0.0, "absorption_of_a_small_sphere_in_water_um2_per_um3": {"400 to 700 nm": 21, "700 to 1350 nm": 2.4}, "mean_interband_ε2_from_800_to_2500_nm": 55}, "ground_state": {"method": "r²SCAN", "program": "dft", "energy_above_hull_meV_per_atom": 37, "magnetic_order": "none"}, "notes_on_the_results": {"notes": ["The free electrons' plasma energy is 5.04 eV (5.0 across c and 5.1 along c). With the transitions between bands, the lowest plasmon lies at 11.71 eV, where the mean ε₁ rises through zero and ε₂, with the free electrons' part, is 1.4.", "The mean ε₂ of the transitions between bands is already over 1 at 0.3 eV, the lowest energy that is looked at, so no onset is given. A clear window, in which it stays under 1 just above the plasmon, is looked for only where the plasmon lies under 5 eV.", "The absorption of a small sphere of it in water has no strong, clear peak between 0.5 and 5 eV, but rises to 99 μm² per μm³ by 5 eV. The sphere's plasmon needs ε₁ near −3.5 and a small ε₂."]}, "run_times": {"this_property": ["r²SCAN single point with independent-particle optics (19 atoms, 256 k-points, 259 bands, k·p interpolation between the k-points): 6.5 min on 4 vCPUs (Intel Xeon)."]}}